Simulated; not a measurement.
{"formula": "CuFeBr4", "space_group": "I-4", "property": "band gap", "method": {"name": "HSE06, without phonons or spin–orbit coupling", "program": "dft", "known_error": "In our tests on 44 magnetic insulators of 3d metals, HSE06 missed the measured gap, mostly an edge of absorption, by 0.7 eV on average, and was usually too wide."}, "notes": ["Whether the gap is direct is judged in the zone of the magnetic cell, which is twice as large as the crystal's primitive cell and folds its bands.", "The remaining notes are on the crystal's structure and ground state.", "r²SCAN binds monovalent Cu in halides too weakly against divalent Cu and the metal, by 0.3 to 0.5 eV for each Cu atom in our tests against measurement. So it makes the real CuCl, CuBr and CuI unstable, and halides with less Cu too stable.", "r²SCAN+U+rVV10 can choose the wrong magnetic order, or give one to a crystal that really has none."], "values": {"band_gap_eV": 2.09, "gap_type": "indirect, but nearly direct", "least_direct_gap_eV": 2.12, "sizes_of_the_largest_moments_within_atomic_spheres_μB": {"Fe": 3.91, "Br": 0.12}}, "structure": {"cell": {"a": 5.586, "c": 10.676}, "sites": [["Cu", "2a", 0, 0, 0], ["Fe", "2c", 0, 0.5, 0.25], ["Br", "8g", 0.253, 0.2563, 0.1251]], "relaxed_in": "r²SCAN+U+rVV10 (U = 2.5 eV on Fe)", "starting_structure": "a calculated one from the Open Quantum Materials Database"}, "ground_state": {"method": "r²SCAN+U+rVV10", "program": "dft", "energy_above_hull_meV_per_atom": 70, "band_gap_eV": 1.08, "magnetic_order": "antiferromagnetic"}, "run_times": {"this_property": ["HSE06 single point with band energies (12 atoms, 32 k-points, bands at 1 k-point, spin-polarised): 42 s on 16 vCPUs (AMD EPYC)."]}}